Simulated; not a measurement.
{"formula": "ZnTe", "space_group": "F-43m", "property": "relaxed structure and ground state", "method": {"name": "rev-vdW-DF2", "program": "VASP 6.6.1", "in_general": "The crystal is relaxed with density functional theory in VASP, a plane-wave PAW code, using rev-vdW-DF2, a nonlocal van der Waals functional, with spin. DFT starts from a learned potential's guess (PET-MAD or PET-OMat) where that lies near the starting structure, and from the starting structure too where the guess goes far. A few collinear magnetic orders are tried wherever a moment survives, and the relaxation keeps the starting symmetry unless such an order lowers it. All this is at 0 K, for perfectly ordered crystals, without zero-point energy, spin–orbit coupling or a Hubbard U. VASP gives the energies, forces and stresses, and our own optimiser moves the atoms and the cell, with the stress corrected for the finite cutoff.", "caveats": ["Spin–orbit coupling, which is left out, may narrow this gap. In our tests on 257 tellurides, pooled over methods from PBE and r²SCAN to hybrids and G₀W₀, it took 0.2 eV off the gap in the median, and up to 0.6."]}, "values": {"volume_Å3_per_atom": 28.92, "density_g_per_cm3": 5.54, "formation_energy_eV_per_atom": -0.424, "band_gap_eV": 1.04, "least_direct_gap_eV": 1.04, "magnetic_order": "none"}, "structure": {"cell": {"a": 6.139}, "sites": [["Zn", "4a", 0, 0, 0], ["Te", "4c", 0.25, 0.25, 0.25]], "relaxed_in": "rev-vdW-DF2", "starting_structure": "a measured one from the Crystallography Open Database", "before_relaxation": {"space_group": "F-43m", "cell": {"a": 6.079}, "sites": [["Zn", "4a", 0, 0, 0], ["Te", "4c", 0.25, 0.25, 0.25]]}}, "measured": ["Measured at an unlisted temperature: a = 6.089 Å (Juza et al., Zeitschrift für anorganische und allgemeine Chemie 285, 61, 1956; COD 1540181). The relaxed volume is 2.5% larger.", "The calculation began from the structure of COD 1523214 (Baudour et al., Journal of Physics and Chemistry of Solids, 1989, doi:10.1016/0022-3697(89)90493-9)."], "notes_on_the_results": {"notes": ["Relaxed ZnTe: space group F-43m, 2 atoms in the primitive cell, 28.92 Å³ per atom, 5.54 g/cm³", "Neighbours: Zn has 4 Te at 2.66 Å [ZnTe₄ tetrahedron]. Te has 4 Zn at 2.66 Å.", "Formation energy: −0.424 eV per atom, from hcp Zn (space group P6_3/mmc) and trigonal Te (space group P3_121).", "Magnetism: no moments survive from a start with parallel spins.", "Band gap (rev-vdW-DF2): 1.04 eV, direct, at Γ. Spin–orbit coupling, which is left out, may narrow this gap. In our tests on 257 tellurides, pooled over methods from PBE and r²SCAN to hybrids and G₀W₀, it took 0.2 eV off the gap in the median, and up to 0.6."]}, "run_times": {"this_calculation": ["VASP, rev-vdW-DF2 single point, 2 runs (2 atoms): 10 s (5×5×5 k-mesh, spin-polarised, light settings) and 10 s (7×7×7 k-mesh) on 16 vCPUs (AMD EPYC).", "The learned potential PET-OMat, finite-difference Hessian to precondition DFT's relaxation (2 atoms): 7 s on 4 vCPUs (AMD EPYC).", "VASP, rev-vdW-DF2 relaxation (2 atoms, 5×5×5 k-mesh, 3 steps): 23 s on 16 vCPUs (AMD EPYC).", "VASP, rev-vdW-DF2 single point with band energies (2 atoms, 6×6×6 k-mesh, bands at 53 k-points): 21 s on 16 vCPUs (Intel Xeon).", "Together these used 18 vCPU-minutes."]}}